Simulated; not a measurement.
{"formula": "Sc6SiS4", "space_group": "Cmcm", "property": "orbital make-up of the electronic states", "method": {"name": "r²SCAN, with Löwdin's projections of the states", "program": "our DFT code", "known_error": "In our tests on 61 crystals, our DFT code and VASP agreed within 0.05 eV on a centre and 1 point on a share nine times in ten, but another choice of orbitals often changes a share by 10 to 60% of itself, and typically moves a centre by 0.1 eV, or by 0.3 for an early metal's d and 0.7 for a metal's p."}, "notes": ["Our DFT code projects the states on free atoms' orbitals, made orthogonal by Löwdin's method, and our own script averages over energy, so counts and shares are approximate.", "A shell's centre is the mean energy of the middle 80% of its filled states, over all its element's atoms, and its marks are the means around their 10% and 90% points. Its count includes its share of the bonds, so a formally empty shell has one too.", "Energies are from the Fermi level, and states are counted down to −17 eV. A shell may have gaps between its marks, so its centre is a mean and needn't be a level. Weight in a distant band can pull a mark far out, and the centre too.", "Densities of states are of both spins, and are converged to about 5%, except beside narrow peaks and in dips. Those at the Fermi level are averaged over about 0.1 eV, so beside a steep edge they take in its tail.", "The rest of the states lies in shells that aren't named, such as most elements' outer s, or in no orbital, as between the atoms. Most metals' empty p shells aren't projected on, so their neighbours' counts and shares take in part of that weight.", "The d shell of Sc is wide enough to take in part of the neighbours' states, so its weight in the filled states and at the Fermi level can be too high."], "caution": "The crystal's structure or ground state is in some doubt; see the notes after the results.", "values": {"filled_shells": {"Sc 3d": {"electrons_per_atom": 2.0, "centre_eV": -2.84, "lower_mark_eV": null, "upper_mark_eV": -0.2}, "Si 3p": {"electrons_per_atom": 3.4, "centre_eV": -2.41, "lower_mark_eV": -3.8, "upper_mark_eV": -1.3}, "S 3p": {"electrons_per_atom": 4.7, "centre_eV": -5.56, "lower_mark_eV": -6.8, "upper_mark_eV": -4.5}}, "states_at_the_fermi_level_per_eV_per_atom": 0.55, "mean_states_per_eV_per_atom_in_ranges_from_the_fermi_level": {"−1.5 to 0 eV": 0.39, "−0.3 to 0 eV": 0.59, "0 to 0.3 eV": 0.65, "0 to 1.5 eV": 0.75}, "shares_at_the_fermi_level_percent": {"Sc 3d": 85, "S 3p": 3, "Si 3p": 2, "the rest": 10}, "states_at_the_fermi_level_per_eV_per_atom_of_its_element": {"Sc 3d": 0.86, "Si 3p": 0.11, "S 3p": 0.052}}, "structure": {"cell": {"a": 3.703, "b": 12.047, "c": 18.392}, "sites": [["Sc", "4a", 0, 0, 0], ["Sc", "4c", 0, 0.169, 0.25], ["Sc", "8f", 0, 0.2732, 0.5879], ["Sc", "8f", 0, 0.4501, 0.166], ["Si", "4c", 0, 0.8312, 0.25], ["S", "8f", 0, 0.0884, 0.1253], ["S", "8f", 0, 0.3611, 0.0412]], "relaxed_in": "r²SCAN", "starting_structure": "a calculated one from the Alexandria database"}, "ground_state": {"method": "r²SCAN", "program": "our DFT code", "energy_above_hull_meV_per_atom": 18, "magnetic_order": "none", "kind_of_order_is_decided_in_this_method": false}, "notes_on_the_results": {"notes": ["Part of Sc 3d lies far down, among the s bands, which pull its lower mark down to −8.5 eV, so that isn't given as a value.", "Within 1.5 eV of the Fermi level the density of states, per eV and atom and averaged over about 0.1 eV, is highest (1.22) at the upper end of that range. Within 1.5 eV of the Fermi level it is lowest (0.19) at −1.20 eV.", "The remaining notes are on the crystal's structure and ground state.", "The magnetic order is undecided, since the lowest states are too close to rank with confidence."]}, "run_times": {"this_property": ["Our DFT code, r²SCAN single point with density of states (22 atoms, 300 k-points, 1,444-point k-mesh for the density of states): 94 s on 16 vCPUs (AMD EPYC)."]}}